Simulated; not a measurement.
{"formula": "Sc3MnIr4", "space_group": "P4/mmm", "property": "Bader charges", "method": {"name": "r²SCAN, with Bader's analysis of the density", "program": "our DFT code", "known_error": "In our tests on over 100 crystals, our DFT code's and VASP's mean charges of an element differed by 0.01 e in the median, and by about 0.3 e at most, in perchlorates, where our DFT code's match a calculation with all the electrons."}, "notes": ["Sites are numbered by element in the order of the structure's list, and are given only where an element's atoms differ by 0.05 e or more.", "A Bader charge is not an oxidation state: in a salt it's usually smaller, and in an alloy it also counts how the atoms share the space.", "Our own script averages the atoms' charges, and gives any maximum of the density on a bond between two like atoms of a non-metal or metalloid to those atoms.", "Electrons between the atoms, as in an electride, count as an atom's unless the density has a maximum there.", "The values leave out spin–orbit coupling.", "The remaining notes are on the crystal's structure and ground state.", "r²SCAN can give a metal moments that are too large, or that the real one lacks, and can choose the wrong order."], "caution": "The crystal's structure or ground state is in some doubt; see the notes after the results.", "structure": {"cell": {"a": 3.184, "c": 12.593}, "sites": [["Sc", "1a", 0, 0, 0], ["Sc", "2g", 0, 0, 0.2579], ["Mn", "1b", 0, 0, 0.5], ["Ir", "2h", 0.5, 0.5, 0.128], ["Ir", "2h", 0.5, 0.5, 0.3844]], "relaxed_in": "r²SCAN", "starting_structure": "a calculated one from the Alexandria database"}, "values": {"mean_charges_e": {"Sc": 1.63, "Mn": 0.93, "Ir": -1.45}, "charges_of_unlike_sites_e": {"Ir1": -1.61, "Ir2": -1.3}, "mean_basin_volumes_Å3": {"Sc": 9.3, "Mn": 10.1, "Ir": 22.4}}, "ground_state": {"method": "r²SCAN", "program": "our DFT code", "energy_above_hull_meV_per_atom": 36, "magnetic_order": "antiferromagnetic", "kind_of_order_is_decided_in_this_method": false}, "notes_on_the_results": {"notes": ["The remaining notes are on the crystal's structure and ground state.", "The magnetic order is undecided, since the lowest states are too close to rank with confidence.", "A non-collinear magnetic order, of which none was calculated, is likely to be lower."]}, "run_times": {"this_property": ["Our DFT code, r²SCAN single point with Bader charges (32 atoms, 200 k-points, spin-polarised): 85 s on 16 vCPUs (AMD EPYC)."]}}